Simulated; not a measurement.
{"material": "amorphous Y₀.₈La₀.₂O₁.₅ on GaN", "family": "amorphous insulators on GaN and silicon carbide", "design": {"channel": "GaN", "host": "Y", "guest": "La", "share": 0.2, "nitrogen": 0}, "what": "one cell of amorphous Y₀.₈La₀.₂O₁.₅", "formula": "La8Y32O60", "method": "Quenched from the melt with the learned potential PET-MAD, which also gave the vibrations, and relaxed with its cell in r²SCAN (our DFT code). The gap with vibrations is from one snapshot, so its difference from the gap at rest is noisy. A gap is at Γ. It passes over one filled level for every 20 anions, and up to as many empty ones that are spread over fewer than ten atoms. The optical permittivity is from r²SCAN in VASP.", "check_against_measurements": {"summary": "Barriers for holes were compared with 18 photoemission values from three groups, mostly of simple oxides on GaN. A change of insulator within one group's values was 0.63 eV off, against 1.03 eV for predicting no change, but among the metal oxides alone it was hardly better than predicting no change. Barriers for electrons failed the same check (1.6 eV off, no better than no change), and oxynitrides, the interface's own dipole and the other properties are unchecked.", "properties": {"barrier for holes": {"bar": "missed, with an error in a change of 0.63 eV, where 0.5 was allowed and predicting no change gives 1.03", "least_change_taken_as_resolved": "0.65 eV"}}, "failed": {"barrier for electrons": "an error in a change of 1.63 eV, against a bar of 0.50 and 1.60 for predicting no change"}}, "known_limit": "Against 12 measured cases on GaN and SiC, ten of this method's conduction edges were within about 0.8 eV, as often high as low. MgO's was about 3 eV too low, and that of an oxide of Al and Ti 1.5 eV too high. So a change in the barrier for electrons between insulators was no better than predicting none.", "caveats": ["By our own rule, a cell is partly crystallised if its cations' strongest Bragg peak is over half a perfect crystal's. Glassy ones have 0.15 to 0.4 of it, and some lie between.", "The hybrid's gaps of these glasses can miss those of real films by about 2 eV either way. Silica's is 9.9 eV against a measured 8.9 (Afanas'ev and Stesmans, 2000), and MgO's barriers on GaN are 2.3 eV for holes and 0.1 for electrons, against a measured 1.2 and 2.8 (Supardan and colleagues, 2019)."], "quench_ps": 13.8, "partly_crystallised": false, "density_g_cm3": 5.278, "optical_permittivity_zz": 3.931, "gap_ev": {"r2scan": 4.17, "hse06": 5.152, "dielectric_dependent_pbe0": 5.925, "dielectric_dependent_pbe0_with_vibrations": 5.689}, "cations": {"La": {"anions_around": 6.5, "median_bond_angstrom": 2.482}, "Y": {"anions_around": 5.906, "median_bond_angstrom": 2.275}}, "largest_force_left_ev_angstrom": 0.041, "structure_from_learned_potential": {"lattice_angstrom": [[11.571, 0.0, 0.0], [0.0, 11.571, 0.0], [0.0, 0.0, 11.571]], "sites_fractional": [["La", 0.0109, 0.526, 0.3894], ["O", 0.9079, 0.8936, 0.4072], ["O", 0.7351, 0.6752, 0.6563], ["Y", 0.3215, 0.9154, 0.6133], ["Y", 0.2969, 0.6395, 0.2669], ["Y", 0.586, 0.3273, 0.4383], ["Y", 0.1565, 0.3408, 0.1283], ["Y", 0.8444, 0.8135, 0.5842], ["O", 0.385, 0.7541, 0.4179], ["O", 0.0018, 0.6924, 0.2623], ["O", 0.4256, 0.8243, 0.947], ["Y", 0.7331, 0.5464, 0.0035], ["O", 0.0833, 0.428, 0.9659], ["Y", 0.0527, 0.0232, 0.6687], ["O", 0.713, 0.4185, 0.5944], ["Y", 0.6918, 0.5794, 0.4921], ["Y", 0.8704, 0.7936, 0.9309], ["O", 0.2613, 0.0113, 0.0214], ["La", 0.242, 0.8051, 0.0184], ["Y", 0.8343, 0.5217, 0.7289], ["O", 0.0945, 0.3489, 0.305], ["O", 0.2526, 0.6208, 0.888], ["Y", 0.8193, 0.2587, 0.6153], ["O", 0.1768, 0.2568, 0.5184], ["Y", 0.5809, 0.0646, 0.6228], ["La", 0.4399, 0.0287, 0.8972], ["O", 0.593, 0.2458, 0.2508], ["O", 0.7915, 0.7122, 0.0994], ["Y", 0.8219, 0.7667, 0.2847], ["La", 0.9201, 0.3131, 0.9312], ["La", 0.1043, 0.8637, 0.3733], ["O", 0.4846, 0.6486, 0.7275], ["Y", 0.2858, 0.3545, 0.3783], ["O", 0.0029, 0.8434, 0.6806], ["La", 0.3656, 0.5954, 0.5745], ["Y", 0.7646, 0.3315, 0.2064], ["O", 0.5175, 0.5184, 0.4498], ["Y", 0.0858, 0.3865, 0.6398], ["O", 0.5321, 0.1959, 0.9994], ["O", 0.9267, 0.1066, 0.5468], ["Y", 0.3142, 0.2331, 0.6472], ["O", 0.2138, 0.5391, 0.4211], ["O", 0.682, 0.1767, 0.5028], ["O", 0.167, 0.2709, 0.7764], ["O", 0.7783, 0.8849, 0.789], ["Y", 0.1086, 0.6978, 0.7554], ["Y", 0.0356, 0.1994, 0.4066], ["O", 0.4485, 0.4316, 0.9197], ["O", 0.4168, 0.2875, 0.4971], ["O", 0.7894, 0.1803, 0.0582], ["O", 0.6174, 0.4444, 0.1139], ["O", 0.6292, 0.6912, 0.9257], ["Y", 0.7869, 0.0419, 0.4108], ["O", 0.0178, 0.5651, 0.6566], ["O", 0.8567, 0.6643, 0.451], ["Y", 0.1595, 0.1378, 0.9097], ["Y", 0.9426, 0.0778, 0.1477], ["O", 0.9278, 0.3536, 0.7384], ["O", 0.2496, 0.7476, 0.6482], ["O", 0.8853, 0.6056, 0.8893], ["O", 0.47, 0.1829, 0.7445], ["O", 0.2415, 0.0385, 0.7501], ["O", 0.0597, 0.768, 0.9367], ["O", 0.625, 0.9776, 0.9812], ["O", 0.4484, 0.0032, 0.5002], ["O", 0.2802, 0.4334, 0.6765], ["Y", 0.4468, 0.3287, 0.1072], ["O", 0.2809, 0.2794, 0.9963], ["Y", 0.5238, 0.8768, 0.381], ["La", 0.5852, 0.8119, 0.0906], ["O", 0.1679, 0.979, 0.5189], ["Y", 0.5823, 0.3015, 0.8474], ["O", 0.7111, 0.1698, 0.7607], ["Y", 0.5567, 0.5521, 0.2586], ["O", 0.8749, 0.4439, 0.0979], ["O", 0.7161, 0.4536, 0.3409], ["O", 0.8679, 0.1782, 0.2956], ["Y", 0.2874, 0.0423, 0.2059], ["O", 0.0493, 0.1992, 0.0579], ["O", 0.6386, 0.7157, 0.3267], ["Y", 0.4433, 0.6235, 0.9079], ["O", 0.2354, 0.8309, 0.2169], ["O", 0.4931, 0.9308, 0.7279], ["O", 0.3931, 0.4553, 0.2495], ["O", 0.1773, 0.5403, 0.1594], ["Y", 0.6235, 0.0903, 0.1438], ["O", 0.7115, 0.9519, 0.2568], ["O", 0.4711, 0.9728, 0.2097], ["La", 0.0179, 0.5976, 0.0677], ["O", 0.0967, 0.0443, 0.2732], ["O", 0.9545, 0.3542, 0.4997], ["Y", 0.2536, 0.4219, 0.8707], ["O", 0.6848, 0.919, 0.5305], ["O", 0.9785, 0.102, 0.8339], ["O", 0.733, 0.4167, 0.8662], ["Y", 0.6109, 0.7839, 0.7583], ["O", 0.3041, 0.2305, 0.2264], ["O", 0.8854, 0.95, 0.0288], ["Y", 0.7899, 0.0504, 0.8893], ["O", 0.446, 0.6674, 0.1365]]}, "structure_after_r2scan": {"lattice_angstrom": [[11.627, 0.203, 0.154], [0.203, 11.605, -0.16], [0.154, -0.16, 11.471]], "sites_fractional": [["La", 0.0025, 0.5308, 0.4044], ["O", 0.9096, 0.89, 0.4024], ["O", 0.7303, 0.6752, 0.6627], ["Y", 0.3331, 0.905, 0.613], ["Y", 0.2848, 0.6232, 0.2396], ["Y", 0.5828, 0.3278, 0.4451], ["Y", 0.1491, 0.3279, 0.1274], ["Y", 0.8366, 0.8096, 0.5835], ["O", 0.4102, 0.787, 0.4731], ["O", 0.0057, 0.685, 0.2633], ["O", 0.429, 0.8242, 0.9451], ["Y", 0.7372, 0.5433, 0.0111], ["O", 0.0817, 0.4143, 0.9571], ["Y", 0.0558, 0.009, 0.6616], ["O", 0.7064, 0.4162, 0.6007], ["Y", 0.6831, 0.576, 0.5032], ["Y", 0.8631, 0.7857, 0.9277], ["O", 0.2646, 0.0232, 0.0165], ["La", 0.2297, 0.8176, 0.9916], ["Y", 0.8265, 0.5175, 0.7291], ["O", 0.0943, 0.3531, 0.3097], ["O", 0.2606, 0.621, 0.935], ["Y", 0.824, 0.2564, 0.6155], ["O", 0.1814, 0.2592, 0.5133], ["Y", 0.5938, 0.065, 0.6353], ["La", 0.4445, 0.0318, 0.9013], ["O", 0.5957, 0.2454, 0.2587], ["O", 0.8038, 0.7096, 0.0977], ["Y", 0.8202, 0.7675, 0.2818], ["La", 0.915, 0.3081, 0.9305], ["La", 0.105, 0.8623, 0.3662], ["O", 0.4834, 0.6413, 0.7379], ["Y", 0.281, 0.3644, 0.377], ["O", 0.0014, 0.8331, 0.6594], ["La", 0.3607, 0.6044, 0.5833], ["Y", 0.7646, 0.33, 0.2097], ["O", 0.5141, 0.53, 0.4539], ["Y", 0.0892, 0.3844, 0.6424], ["O", 0.5371, 0.1954, 0.0005], ["O", 0.9323, 0.1025, 0.5431], ["Y", 0.3246, 0.189, 0.6179], ["O", 0.2156, 0.5544, 0.4146], ["O", 0.6839, 0.1782, 0.5079], ["O", 0.2039, 0.2776, 0.7577], ["O", 0.7753, 0.8833, 0.7822], ["Y", 0.0981, 0.6775, 0.738], ["Y", 0.0383, 0.2021, 0.4043], ["O", 0.448, 0.4274, 0.9247], ["O", 0.4084, 0.3165, 0.5087], ["O", 0.7913, 0.1736, 0.0585], ["O", 0.6213, 0.4404, 0.1175], ["O", 0.6347, 0.6872, 0.9353], ["Y", 0.7945, 0.0455, 0.4079], ["O", 0.9897, 0.5645, 0.6248], ["O", 0.8351, 0.6661, 0.4421], ["Y", 0.1671, 0.1488, 0.8934], ["Y", 0.946, 0.0733, 0.1417], ["O", 0.9313, 0.3527, 0.7388], ["O", 0.2461, 0.7559, 0.6719], ["O", 0.8862, 0.5954, 0.8876], ["O", 0.4719, 0.1847, 0.7439], ["O", 0.2407, 0.0348, 0.7469], ["O", 0.0518, 0.7538, 0.9201], ["O", 0.6298, 0.9719, 0.9823], ["O", 0.444, 0.0403, 0.5203], ["O", 0.213, 0.5125, 0.705], ["Y", 0.4428, 0.3301, 0.1061], ["O", 0.2831, 0.2776, 0.9945], ["Y", 0.5333, 0.8957, 0.3931], ["La", 0.5762, 0.8127, 0.1015], ["O", 0.1807, 0.9749, 0.5135], ["Y", 0.5829, 0.3007, 0.8473], ["O", 0.7162, 0.1671, 0.7628], ["Y", 0.5561, 0.554, 0.2637], ["O", 0.8772, 0.4406, 0.1023], ["O", 0.7106, 0.4508, 0.3484], ["O", 0.8729, 0.1789, 0.2945], ["Y", 0.2877, 0.0448, 0.2027], ["O", 0.0473, 0.1919, 0.051], ["O", 0.6261, 0.7318, 0.3039], ["Y", 0.4476, 0.6182, 0.9277], ["O", 0.2326, 0.8164, 0.2005], ["O", 0.4978, 0.9302, 0.7274], ["O", 0.397, 0.4568, 0.2533], ["O", 0.1801, 0.5139, 0.1493], ["Y", 0.6276, 0.0912, 0.1448], ["O", 0.7188, 0.9583, 0.2536], ["O", 0.4715, 0.9777, 0.2168], ["La", 0.0223, 0.5916, 0.0616], ["O", 0.0995, 0.0435, 0.2678], ["O", 0.9513, 0.3485, 0.5021], ["Y", 0.2557, 0.4275, 0.8751], ["O", 0.6836, 0.9234, 0.5181], ["O", 0.9843, 0.1078, 0.823], ["O", 0.7312, 0.4137, 0.8696], ["Y", 0.6015, 0.7792, 0.7742], ["O", 0.3037, 0.2316, 0.2261], ["O", 0.897, 0.9464, 0.016], ["Y", 0.7953, 0.0462, 0.8874], ["O", 0.4518, 0.6557, 0.133]]}, "run_times": ["r²SCAN and HSE06 on the channel's crystal in our DFT code (4 atoms): 11 s on 16 vCPUs (Intel Xeon).", "melt, quench and vibrations of the glass with PET-MAD, 6 runs (100 atoms): 1,432 to 2,539 s each on 4 vCPUs (AMD EPYC).", "r²SCAN relaxation of the glass in our DFT code, 6 runs (100 atoms): 116 to 353 s each on 16 vCPUs (AMD EPYC, Intel Xeon).", "levels of the glass in our DFT code, once with HSE06 and twice with dielectric-dependent PBE0, 6 runs (100 atoms): 245 to 661 s each on 16 vCPUs (AMD EPYC, Intel Xeon).", "melt and quench of the insulator on the channel with PET-MAD, 10 runs (277 atoms): 1,016 to 1,407 s each on 16 vCPUs (AMD EPYC, Intel Xeon).", "r²SCAN relaxation of the stack in our DFT code, 10 runs (367 atoms): 399 to 888 s each on 16 vCPUs (AMD EPYC, Intel Xeon)."]}